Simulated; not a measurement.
{"formula": "C10H8CdN6Se2", "space_group": "P2_1/c", "property": "band gap", "method": {"name": "HSE06, without phonons or spin–orbit coupling, but for the values that name the coupling", "program": "dft", "known_error": "In our tests on 150 semiconductors to which it gave 1 to 4 eV, HSE06 missed the measured gap by 0.3 eV on average, and was up to about 1 eV too narrow in ionic ones."}, "notes": ["Coordinates of k are in the reciprocal axes of the conventional cell."], "values": {"band_gap_eV": 3.59, "gap_type": "indirect, but nearly direct", "valence_top_at": "Γ", "conduction_bottom_at": "zone-boundary point k = (0.5, 0, 0)", "least_direct_gap_eV": 3.62, "least_direct_gap_at": "Γ", "band_gap_with_spin_orbit_eV": 3.57}, "structure": {"cell": {"a": 8.276, "b": 5.965, "c": 13.565, "beta": 92.72}, "sites": [["Cd", "2a", 0, 0, 0], ["C", "4e", 0.0964, 0.0122, 0.6134], ["C", "4e", 0.3016, 0.718, 0.9142], ["C", "4e", 0.3472, 0.0948, 0.9098], ["C", "4e", 0.4678, 0.1642, 0.1524], ["C", "4e", 0.4915, 0.0574, 0.8655], ["N", "4e", 0.1118, 0.1818, 0.5714], ["N", "4e", 0.2514, 0.5751, 0.4341], ["N", "4e", 0.4383, 0.6644, 0.8726], ["H", "4e", 0.2218, 0.583, 0.9344], ["H", "4e", 0.3063, 0.2619, 0.9271], ["H", "4e", 0.3563, 0.2056, 0.1872], ["H", "4e", 0.4306, 0.6947, 0.6536], ["Se", "4e", 0.0714, 0.7544, 0.6779]], "relaxed_in": "r²SCAN+rVV10", "starting_structure": "a measured one from the Crystallography Open Database"}, "ground_state": {"method": "r²SCAN+rVV10", "program": "dft", "energy_above_hull_meV_per_atom": 276, "band_gap_eV": 2.77, "magnetic_order": "none"}, "notes_on_the_results": {"notes": ["The gap with spin–orbit coupling is HSE06's, less the 0.02 eV that the coupling takes from the gap in r²SCAN on this structure.", "The remaining notes are on the crystal's structure and ground state.", "Its volume ends 6% smaller than in the measured structure from which it began. The calculation leaves out thermal and zero-point expansion."]}, "run_times": {"this_property": ["HSE06 single point with band energies (54 atoms, 18 k-points, bands at 7 k-points): 42 s on 32 vCPUs (AMD EPYC).", "r²SCAN single point, 2 runs (54 atoms): 9 s (18 k-points) and 17 s (60 k-points) on 16 vCPUs (AMD EPYC).", "r²SCAN single point with band energies, 2 runs (54 atoms, 18 k-points): 14 s (bands at 22 k-points) and 23 s (bands at 42 k-points) on 16 vCPUs (AMD EPYC).", "r²SCAN+SOC single point with band energies (54 atoms, 18 k-points, with a search for the band edges over many further k-points): 33 s on 16 vCPUs (AMD EPYC).", "Together these used 48 vCPU-minutes.", "Of these, the runs added for a study of the band edges with spin–orbit coupling (methods run: r²SCAN, r²SCAN+SOC) used 26 vCPU-minutes.", "A calculation may also rest on runs that weren't added for it."]}}